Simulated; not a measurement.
{"formula": "ScPt2Cu", "space_group": "Pmmm", "property": "relaxed structure and formation energy", "method": {"name": "r²SCAN", "program": "our DFT code", "known_error": "On alloys and other crystals with few anions or none in our tests, it missed measured formation enthalpies by 0.05 eV per atom and volumes by 1.5% on average. Its competing phases and elements may have used any of our builds. Put on one zero, their energies agreed within 0.13 meV per atom in nine of ten, but about one magnetic run in fifty ended in another state."}, "notes": ["A learned potential took the relaxation's first steps, and DFT finished it. No distortion of lower symmetry was looked for, except any that an order of spins or orbitals brings, so the crystal may be unstable against one.", "The values with spin–orbit coupling rest on a further run, with no atom moved. All the others leave it out. In our tests on six compounds, our DFT code and VASP differed by 0.01 eV per atom on average in the coupling's effect on the formation energy.", "The hull is built from a list of measured and predicted phases of these elements, in the same method. Most of those were relaxed by a learned potential and then loosely by DFT, which in a few left the potential's cell as it was.", "In our tests the cohesive energies of 22 transition metals missed by 0.4 eV per atom on average, and a compound carries its elements' errors in proportion.", "The states at the Fermi level are averaged over about 0.1 eV.", "The formation energy is relative to hcp Sc (ferromagnetic in r²SCAN, unlike the real metal; the moments lower that metal by about 40 meV per Sc atom), fcc Pt and fcc Cu."], "caution": "Some of these results are doubtful; see the notes after them.", "values": {"formation_energy_eV_per_atom": -0.873, "energy_above_hull_meV_per_atom": 81, "cohesive_energy_eV_per_atom": 5.69, "band_gap_eV": 0.0, "states_at_fermi_level_per_eV_per_atom": 0.27, "unenhanced_sommerfeld_coefficient_mJ_per_K2_per_mol_of_atoms": 0.65, "density_g_per_cm3": 13.54, "volume_Å3_per_atom": 15.29, "magnetic_order": "none", "formation_energy_with_spin_orbit_eV_per_atom": -0.846, "band_gap_with_spin_orbit_eV": 0.0, "states_at_fermi_level_with_spin_orbit_per_eV_per_atom": 0.29, "dimensions_of_bonding": 3, "is_polar": false, "nearest_neighbours_Å": {"Pt–Cu": 2.7, "Sc–Pt": 2.77}, "neighbours": {"Sc": "8 Pt at 2.77 Å, 2 Cu at 2.85 Å and 2 Sc at 2.99 Å [cuboctahedron]", "Pt": "4 Cu at 2.70 Å, 4 Pt (1 at 2.70 and 3 at 2.99 Å) and 4 Sc at 2.77 Å [cuboctahedron]", "Cu": "8 Pt at 2.70 Å, 2 Sc at 2.85 Å and 2 Cu at 2.99 Å [cuboctahedron]"}, "lowest_mixture_of_other_formulas": [{"formula": "ScPt2", "space_group": "I4_1/amd", "share_of_atoms": 0.75, "formation_energy_eV_per_atom": -1.218, "structure_is_from": "Alexandria"}, {"formula": "Cu", "share_of_atoms": 0.25}], "energy_above_that_mixture_meV_per_atom": 40}, "structure": {"cell": {"a": 2.992, "b": 3.588, "c": 5.696}, "sites": [["Sc", "1a", 0, 0, 0], ["Pt", "2t", 0.5, 0.5, 0.2626], ["Cu", "1c", 0, 0, 0.5]], "relaxed_in": "r²SCAN", "before_relaxation": {"source": "a calculated one from the Alexandria database", "space_group": "Pmmm", "cell": {"a": 3.038, "b": 3.607, "c": 5.729}, "sites": [["Sc", "1a", 0, 0, 0], ["Pt", "2t", 0.5, 0.5, 0.2611], ["Cu", "1c", 0, 0, 0.5]]}}, "notes_on_the_results": {"notes": ["The crystal lies 81 meV per atom above another structure of this formula, one from OQMD in space group P4/mmm. That structure has a formation energy of −0.954 eV per atom and 15.0 Å³ per atom, and is listed with 4 atoms in its primitive cell. On its own mesh of k-points, that structure's gap is zero in r²SCAN.", "No lower state came from starting with parallel spins."]}, "run_times": {"relaxation_and_ground_state": ["The learned potential PET-MAD, first guess at the structure, which DFT may not use (4 atoms): 15 s on 4 vCPUs (Intel Xeon).", "Our DFT code, r²SCAN single point, 4 runs (4 atoms): from 4 s (480 k-points, light settings) to 8 s (480 k-points, spin-polarised, light settings) on 4 vCPUs (AMD EPYC), summing to 22 s.", "Our DFT code, r²SCAN relaxation (4 atoms, 630 k-points, 5 steps): 9 s on 4 vCPUs (AMD EPYC).", "Our DFT code, r²SCAN relaxation (4 atoms, 3,328 k-points, 5 steps): 20 s on 16 vCPUs (Intel Xeon).", "Our DFT code, r²SCAN single point with band energies (4 atoms, 720 k-points, bands at 559 k-points): 8 s on 4 vCPUs (AMD EPYC).", "Our DFT code, r²SCAN single point with density of states (4 atoms, 2,592 k-points): 15 s on 4 vCPUs (AMD EPYC).", "Our DFT code, r²SCAN+SOC single point with density of states (4 atoms, 2,592 k-points): 17 s on 16 vCPUs (AMD EPYC).", "Together these used 14 vCPU-minutes."]}}